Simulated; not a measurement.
{"formula": "CrNi2Pt", "space_group": "I-4m2", "property": "electric field gradients and quadrupole couplings", "method": {"name": "r²SCAN", "program": "our DFT code", "known_error": "These runs use our DFT code's usual PAW data, as the ground state did."}, "notes": ["The gradients are for atoms at rest. Vzz is the tensor's principal value of largest size. A coupling is the size of eQVzz/h, for the isotope's tabulated quadrupole moment Q (Stone, IAEA, INDC(NDS)-0833, 2021). A site's number counts its element's sites in the structure's order.", "Spin–orbit coupling is left out, which can move the gradients at and beside Pt. In our tests it moved some heavy elements' by next to nothing, and Bi's in Bi₂Se₃ by over half.", "We haven't compared a gradient at Pt with measurement, so the known error doesn't cover it.", "The remaining notes are on the crystal's structure and ground state.", "r²SCAN puts the magnetic metals Cr, Fe and Co too low in energy beside many of their compounds, so one that has been made can seem unstable, most of all where that element is among its competing phases.", "r²SCAN can give a metal moments that are too large, or that the real one lacks, and can choose the wrong order."], "caution": "Some of these results are doubtful; see the notes after them.", "values": {"sites": {"Cr": {"Vzz_1e21_V_per_m2": null}, "Ni1": {"Vzz_1e21_V_per_m2": -2.95, "asymmetry": 0.0, "isotope": "61Ni", "quadrupole_coupling_size_MHz": 11.5, "highest_NQR_line_MHz": 5.77}, "Ni2": {"Vzz_1e21_V_per_m2": 0.59, "asymmetry": 0.07, "isotope": "61Ni", "quadrupole_coupling_size_MHz": 2.3, "highest_NQR_line_MHz": 1.15}, "Pt": {"Vzz_1e21_V_per_m2": -0.85, "asymmetry": 0.03, "Vzz_axis": "along c"}}}, "structure": {"cell": {"a": 3.637, "c": 7.442}, "sites": [["Cr", "2a", 0, 0, 0], ["Ni", "2b", 0, 0, 0.5], ["Ni", "2c", 0, 0.5, 0.25], ["Pt", "2d", 0, 0.5, 0.75]], "relaxed_in": "r²SCAN", "starting_structure": "a calculated one from the Alexandria database"}, "ground_state": {"method": "r²SCAN", "program": "our DFT code", "energy_above_hull_meV_per_atom": 76, "magnetic_order": "antiferromagnetic"}, "notes_on_the_results": {"notes": ["In 10²¹ V/m², Vzz comes out as +0.04 (asymmetry 0.00) at Cr. That isn't given as a value, since it changes much with the k-points.", "By Löwdin's projections in our DFT code, Pt's d orbitals hold 8.96 electrons, and dxy + dx²−y² − (dxz + dyz)/2 − dz² is +0.02, with z along the axis of Vzz. These counts move charge from anions to cations, so they compare only between sites with like neighbours, and to about 0.03 electron. A positive imbalance makes Vzz more positive, but uneven p orbitals, which aren't counted, often outweigh it.", "The gradient at Pt is what is left of large parts that cancel.", "The gradient at Ni1 and Ni2 is less sure than the known error says. In our repeats of gradients over 0.3 × 10²¹ V/m² that passed our other checks, our DFT code's and VASP's sizes differed by over a quarter at 17 of 48 sites of Ni, against 4% of the sites of most other elements.", "At Ni1 and Ni2, a coarser mesh of k-points may change the gradient by up to a quarter, or by 0.04 × 10²¹ V/m² where it is small.", "The gradients are those of the magnetic state, whose order, uneven filling of the orbitals or slight distortion can give a site a gradient or an asymmetry that the structure's symmetry forbids. Where it makes a site's atoms differ, the largest is given. Vzz runs from +0.01 to +0.04 at Cr and from −2.95 to −2.82 at Ni1. An NQR line leaves out the hyperfine field of that order, which would split it."]}, "run_times": {"this_property": ["Our DFT code, r²SCAN single point with electric field gradients (8 atoms, 3,872 k-points, spin-polarised): 2.9 min on 16 vCPUs (Intel Xeon).", "Our DFT code, r²SCAN single point with electric field gradients on a coarser k-mesh as a check (8 atoms, 1,960 k-points, spin-polarised): 8.0 min on 4 vCPUs (Intel Xeon).", "Our DFT code, r²SCAN single point (8 atoms, 968 k-points, spin-polarised): 2.6 min on 4 vCPUs (AMD EPYC).", "Together these used 88 vCPU-minutes."]}}